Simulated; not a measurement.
{"formula": "BaCeBeSe4", "space_group": "P2_1/m", "property": "orbital make-up of the electronic states", "method": {"name": "r²SCAN+rVV10, with Löwdin's projections of the states", "program": "our DFT code", "known_error": "In our tests on 61 crystals, our DFT code and VASP agreed within 0.05 eV on a centre and 1 point on a share nine times in ten, but another choice of orbitals often changes a share by 10 to 60% of itself, and typically moves a centre by 0.1 eV, or by 0.3 for an early metal's d and 0.7 for a metal's p."}, "notes": ["Our DFT code projects the states on free atoms' orbitals, made orthogonal by Löwdin's method, and our own script averages over energy, so counts and shares are approximate.", "A shell's centre is the mean energy of the middle 80% of its filled states, over all its element's atoms, and its marks are the means around their 10% and 90% points. Its count includes its share of the bonds, so a formally empty shell has one too.", "Energies are from the Fermi level, and states are counted down to −12 eV, or −17 for Ba 5p, Ce 5d and Se 4p. A shell may have gaps between its marks, so its centre is a mean and needn't be a level. Weight in a distant band can pull a mark far out, and the centre too.", "Densities of states are of both spins, and are converged to about 5%, except beside narrow peaks and in dips. Those at the Fermi level are averaged over about 0.1 eV, so beside a steep edge they take in its tail.", "The rest of the states lies in shells that aren't named, such as most elements' outer s, or in no orbital, as between the atoms. Most metals' empty p shells aren't projected on, so their neighbours' counts and shares take in part of that weight.", "The empty d shell of Ba is projected on for the shares, and not for the counts.", "The d shells of Ba and Ce are wide enough to take in part of the neighbours' states, so their weight in the filled states and at the Fermi level can be too high.", "These states are calculated without spin–orbit coupling, which would split Ba 5p, Ce 4f and Se 4p.", "The remaining notes are on the crystal's structure and ground state.", "r²SCAN leaves the 4f electron of trivalent Ce at the Fermi level, which can make an insulator a metal. A partly filled 4f shell has several states in r²SCAN, and a calculation can end in one that is up to 0.1 eV per atom above the lowest.", "r²SCAN+rVV10 can give a metal moments that are too large, or that the real one lacks, and can choose the wrong order."], "values": {"filled_shells": {"Ba 5p": {"electrons_per_atom": 6.0, "centre_eV": -13.12, "lower_mark_eV": -13.9, "upper_mark_eV": -12.1}, "Ce 5d": {"electrons_per_atom": 1.8, "centre_eV": null, "lower_mark_eV": null, "upper_mark_eV": -1.8}, "Ce 4f": {"electrons_per_atom": 1.2, "centre_eV": -0.41, "lower_mark_eV": -2.1, "upper_mark_eV": 0.0}, "Se 4p": {"electrons_per_atom": 4.7, "centre_eV": -2.71, "lower_mark_eV": -4.6, "upper_mark_eV": -1.4}}, "states_at_the_fermi_level_per_eV_per_atom": 0.39, "mean_states_per_eV_per_atom_in_ranges_from_the_fermi_level": {"−1.5 to 0 eV": 0.33, "−0.3 to 0 eV": 0.45, "0 to 0.3 eV": 0.17, "0 to 1.5 eV": 0.44}, "shares_at_the_fermi_level_percent": {"Ce 4f": 87, "Se 4p": 11, "Ce 5d": 1, "the rest": 1}, "states_at_the_fermi_level_per_eV_per_atom_of_its_element": {"Ba 5d": 0.009, "Ce 5d": 0.022, "Ce 4f": 2.34, "Se 4p": 0.074}}, "structure": {"cell": {"a": 6.997, "b": 6.077, "c": 8.894, "beta": 107}, "sites": [["Ba", "2e", 0.2274, 0.25, 0.4335], ["Ce", "2e", 0.2461, 0.25, 0.9437], ["Be", "2e", 0.743, 0.25, 0.8175], ["Se", "2e", 0.922, 0.25, 0.649], ["Se", "2e", 0.9022, 0.25, 0.0723], ["Se", "4f", 0.4954, 0.504, 0.7657]], "relaxed_in": "r²SCAN+rVV10", "starting_structure": "a calculated one from the Alexandria database"}, "ground_state": {"method": "r²SCAN+rVV10", "program": "our DFT code", "energy_above_hull_meV_per_atom": 19, "magnetic_order": "ferromagnetic"}, "notes_on_the_results": {"notes": ["Part of Ce 5d lies far down, among the s bands, which pull its lower mark down to −11.9 eV, and can pull its centre too, which comes out at −3.77 eV, so neither is given as a value.", "Within 1.5 eV of the Fermi level the density of states, per eV and atom and averaged over about 0.1 eV, is highest (1.88) at the upper end of that range. Within 1.5 eV of the Fermi level it is lowest (0.078) at −0.70 eV."]}, "run_times": {"this_property": ["Our DFT code, r²SCAN+rVV10 single point with density of states, 4 runs (14 atoms, 880-point k-mesh for the density of states, spin-polarised): from 4.4 min (144 k-points) to 8.9 min (504 k-points) on 16 vCPUs (Intel Xeon), summing to 29 min.", "Of these, the runs added for the analysis of the shells (methods run: r²SCAN+rVV10) used 3.2 vCPU-hours.", "Of these, the runs added for the analysis of the Fermi level (methods run: r²SCAN+rVV10) used 4.5 vCPU-hours.", "A calculation may also rest on runs that weren't added for it."]}}